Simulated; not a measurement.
{"formula": "BaMnSe2", "space_group": "P2_1/c", "property": "lattice thermal conductivity", "of": {"temperature_K": 600}, "method": {"name": "the phonons' Boltzmann equation with three-phonon, four-phonon and isotope scattering but none by spins, and wave-like tunnelling between branches, on forces from r²SCAN+rVV10", "program": "The DFT code, phono3py 4.13 and FourPhonon 1.3, with our own scripts for the force constants", "known_error": "In our tests near 300 K, some in PBEsol, crystals that were too anharmonic for this method or had imaginary modes came out at 0.3 to 4 times the measured value."}, "notes": ["The crystal is taken as perfectly ordered, and any mixing of its elements on one kind of site, as in a solid solution, would usually lower the conductivity, and greatly if their masses differ widely.", "The forces are those of the antiferromagnetic state that was calculated, at 0 K. Heat that the spins carry is left out, and so is their scattering of phonons. That scattering would lower the lattice's part, above all where the spins are disordered. In our test at 300 K, MnF₂, MnO and MnTe, and NiO and Fe₂O₃ with a U, came out at 0.7 to 1.4 times their measured conductivities, but Cr₂O₃ at 3.4 times.", "An element's sites are numbered in the order in which the structure lists them.", "Wavevectors q are in the reciprocal axes of the conventional cell.", "The remaining notes are on the crystal's structure and ground state.", "Without a U, the gap in r²SCAN+rVV10 of a compound with moments on an open d shell can be several times too narrow.", "r²SCAN+rVV10 can choose the wrong magnetic order, or give one to a crystal that really has none."], "caution": "Some of these results are doubtful; see the notes after them.", "values": {"conductivity_W_per_m_K": null}, "structure": {"cell": {"a": 7.97, "b": 7.75, "c": 8.076, "beta": 97.3}, "sites": [["Ba", "4e", 0.1549, 0.0706, 0.2726], ["Mn", "4e", 0.4005, 0.6775, 0.1094], ["Se", "4e", 0.1064, 0.7423, 0.513], ["Se", "4e", 0.4405, 0.1528, 0.653]], "relaxed_in": "r²SCAN+rVV10", "starting_structure": "a calculated one from the Alexandria database"}, "ground_state": {"method": "r²SCAN+rVV10", "program": "dft", "energy_above_hull_meV_per_atom": 88, "magnetic_order": "antiferromagnetic"}, "notes_on_the_results": {"notes": ["The conductivity isn't settled, since in displacements as large as thermal motion's at 600 K the cubic forces are 30.7% of the harmonic ones, and we trust force constants of the lattice at rest only up to 30%. Its phonons' widths are on average 5.0% of their frequencies. The fitted force constants give no imaginary phonon.", "The solution itself came to 0.82 W/(m K), as a mean over directions. That and the figures below may be far off, and count as no values. In our tests, crystals that were too anharmonic mostly came out at 0.4 to 0.9 times their measured conductivities, but CuI at 4 times. The force constants were fitted to the forces in 46 randomly displaced supercells, with Born charges found by perturbation theory with PBEsol+U, on the crystal as relaxed in that, with a U of 3.9 eV on Mn.", "By direction, the solution came to 0.66 W/(m K) along a, 0.86 along b and 0.91 along c, and its principal values are 0.63, 0.86 and 0.97. The lowest lies 17° from a.", "The heat capacity is 1.33 MJ/(m³ K). In displacements as large as classical thermal motion's, the cubic forces are 31% of the harmonic ones. The strongest bonds set that figure, which says little of a loosely held atom. Over all the modes, most of which carry little heat, the phonons' widths are on average 5.0% of their frequencies. Four-phonon collisions make 17% of the scattering of those that carry the heat.", "Half of the heat is carried by phonons below 30 cm⁻¹, and nine tenths below 93, in a spectrum that reaches 267. Half is carried by free paths of over 10 nm, in modes that hold 1.1% of the heat capacity. Half is carried by phonons that are faster than 1.7 km/s, and half by those that live longer than 5.7 ps. These medians follow whichever modes still carry the heat, so more scattering can raise them.", "By frequency, in steps of 20 cm⁻¹ from zero, the shares of the heat are 24, 41, 14, 8, 5, 3 and 1%, with 4% above 140. By branch, counted from the lowest at each wavevector, the first 6 carry 27, 22, 21, 2, 2 and 3%, and the other 42 together 24%.", "These are the 8 modes with the largest shares of the heat on this mesh of 441 wavevectors, each with its number of equivalent wavevectors, its frequency, speed and lifetime, and their joint share: branch 3 at q = (1/7, 0, 0), ×2, 22 cm⁻¹, 3.7 km/s, 16 ps, 2.6%; branch 1 at q = (0, 1/9, 1/7), ×4, 12 cm⁻¹, 1.8 km/s, 40 ps, 2.4%; branch 3 at q = (0, 1/9, 0), ×2, 16 cm⁻¹, 3.3 km/s, 22 ps, 2.1%; branch 3 at q = (1/7, 1/9, 0), ×4, 28 cm⁻¹, 3.5 km/s, 9.1 ps, 2.1%; branch 3 at q = (0, 0, 1/7), ×2, 21 cm⁻¹, 3.4 km/s, 14 ps, 2.0%; branch 3 at q = (0, 1/9, 1/7), ×4, 28 cm⁻¹, 3.5 km/s, 8.0 ps, 1.8%; branch 2 at q = (1/7, 1/9, 0), ×4, 15 cm⁻¹, 2.0 km/s, 18 ps, 1.4%; branch 2 at q = (0, 1/9, 0), ×2, 11 cm⁻¹, 2.4 km/s, 29 ps, 1.4%. The modes nearest Γ also stand for the longer waves that the mesh misses, so their shares, and those of the lowest frequencies, depend on the mesh. The four-phonon rates are sampled at random, so the lifetime and share of a mode that is scattered mostly that way can be far off.", "It would be 17% higher without four-phonon scattering, the same with one isotope of each element, and the same by relaxation times, which treat every collision as resisting the flow. Tunnelling between modes gives 22% of it, or 0.18 W/(m K), which is left out of the shares of the heat above. Our own correction for the longest sound waves, which phono3py's mesh samples poorly, gives 10% of the conductivity. In grains of 100 nm, whose walls scatter every phonon, it is 0.71 W/(m K), or 87% as much. That includes 0.18 W/(m K) of tunnelling, which was calculated again with the walls' scattering added to the modes' widths. Of the heat in those grains, tunnelling aside, half is carried below 34 cm⁻¹ and nine tenths below 101, and the lowest three branches carry 64%. With tunnelling, the conductivity within such a grain is 0.56 W/(m K) along a, 0.76 along b and 0.79 along c. Tunnelling isn't calculated again for the mean values without four-phonon scattering and with one isotope of each element, but is held at 0.18 W/(m K).", "By the fitted force constants, the lowest optical mode at Γ is 40 cm⁻¹, with 53% of its kinetic energy on Se (44% on Se2) and 37% on Mn; and the lowest mode of the waves that double the cell, at q = (1/2, 0, 0), is 26 cm⁻¹, moving the atoms mostly along c, with 48% of its kinetic energy on Ba and 44% on Se (30% on Se1 and 14% on Se2). Under 40 cm⁻¹ the fit can be off by tens of cm⁻¹, and can hide a weak instability. A mode can be low because its atoms are heavy, so these shares needn't show which atom is held most loosely.", "At 600 K its phonons are strongly damped. Heat then also shifts their frequencies, which is left out, and can change the value by a third or more.", "A separate calculation of its harmonic spectrum, by frozen waves, found no imaginary mode at its own wavevectors."]}, "run_times": {"this_property": ["Drawing of randomly displaced supercells: 3 s on 4 vCPUs (Intel Xeon).", "r²SCAN+rVV10 single point, 50 runs (spin-polarised): from 24 s (96 atoms, 2 k-points) to 11 min (160 atoms, 2×2×2 k-mesh) on 16 vCPUs, summing to 2.0 h.", "PBEsol+U single point (32 atoms, 12 k-points, spin-polarised): 36 s on 4 vCPUs (Intel Xeon).", "PBEsol+U single point (32 atoms, 40 k-points, spin-polarised): 49 s on 16 vCPUs (Intel Xeon).", "PBEsol+U relaxation (32 atoms, 12 k-points, spin-polarised, 5 steps): 42 s on 16 vCPUs (Intel Xeon).", "PBEsol+U single point with band energies, 2 runs (32 atoms, 40 k-points, spin-polarised): 29 s (bands at 5 k-points) and 83 s (bands at 43 k-points) on 16 vCPUs (Intel Xeon).", "PBEsol+U DFPT permittivity and Born charges with their ground state (32 atoms, 18 k-points, further k-points of its own for the field's response, spin-polarised): 5.6 min on 16 vCPUs (Intel Xeon).", "phono3py and FourPhonon, phonon Boltzmann transport with three-phonon scattering and randomly sampled four-phonon processes, after a fit of force constants to given forces (16 atoms, 441 three-phonon q-points): 4.3 min on 16 vCPUs (AMD EPYC).", "Together these used 36 vCPU-hours."]}}